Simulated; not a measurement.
{"formula": "Mg7Si4O14(OH)2", "space_group": "C2", "property": "relaxed structure and ground state", "method": {"name": "r²SCAN+D4", "program": "dft", "in_general": "The crystal is relaxed with density functional theory in a plane-wave PAW code, using r²SCAN+D4, with spin. That is r²SCAN, a meta-GGA functional, with the D4 correction for dispersion forces. DFT starts from a learned potential's guess (PET-MAD or PET-OMat) where that lies near the starting structure, and from the starting structure too where the guess goes far. A few collinear magnetic orders are tried wherever a moment survives, and the relaxation keeps the starting symmetry unless such an order lowers it. All this is at 0 K, for perfectly ordered crystals, without zero-point energy, spin–orbit coupling or a Hubbard U. D4 adds an attraction between pairs of atoms, whose strength goes by their elements, their numbers of neighbours and their estimated charges, and a term for triples. For many elements the pairs' strength can change abruptly with the number of neighbours, which put steps of up to 40 meV per atom in the energies of their measured crystals as we scaled the cells. Such steps turned up with Be, Na, Mg, K, Ca, Cr, Mn, Fe, Co, Ni, Rb, Sr, Tc, Ru, Pd, In, Sn, Cs, Ba, Eu, Re, Os, Tl and Pb, though seldom with some of them. Smaller ones, of up to about 7 meV per atom, also turned up with some of the other elements, most often Mo and W.", "caveats": ["Real hydrous wadsleyite has its Mg vacancies mostly on one site, at random, with H on the O beside them. This is an ordered model of it."]}, "notes": ["The dispersion term of r²SCAN+D4 can change abruptly with an atom's number of neighbours. As we scaled measured crystals' cells, this put steps of up to 29 meV per atom in the energies of some with Mg. We didn't check this crystal or its elements' references for such a step. One could make its cell and energy wrong."], "values": {"volume_Å3_per_atom": 9.22, "density_g_per_cm3": 3.36, "formation_energy_eV_per_atom": -2.887, "band_gap_eV": 5.42, "least_direct_gap_eV": 5.42, "magnetic_order": "none"}, "structure": {"cell": {"a": 10.162, "b": 11.568, "c": 5.654, "beta": 126.41}, "sites": [["Mg", "2a", 0, 0, 0], ["Mg", "2a", 0, 0.2683, 0], ["Mg", "2b", 0, -0.0079, 0.5], ["Mg", "4c", 0.2214, 0.634, 0.9802], ["Mg", "4c", 0.2283, 0.3781, -0.0497], ["H", "4c", 0.0673, 0.1691, 0.4121], ["Si", "4c", 0.1369, 0.5049, 0.3818], ["Si", "4c", 0.1338, 0.7608, 0.3885], ["O", "4c", 0.0105, 0.3996, 0.2516], ["O", "4c", 0.0039, 0.8689, 0.2526], ["O", "4c", 0.0181, 0.1287, 0.7676], ["O", "4c", 0.034, 0.6325, 0.2866], ["O", "4c", 0.2489, 0.5068, 0.2592], ["O", "4c", 0.2512, 0.5087, 0.7436], ["O", "4c", 0.2416, 0.754, 0.2644], ["O", "4c", 0.2473, 0.7595, 0.7494]], "relaxed_in": "r²SCAN+D4", "starting_structure": "a guess, made by putting two H in place of one Mg in eight in wadsleyite from the Crystallography Open Database", "before_relaxation": {"space_group": "C2", "cell": {"a": 10.033, "b": 11.438, "c": 5.7, "beta": 124.62}, "sites": [["Mg", "2a", 0, 0, 0], ["Mg", "2a", 0, 0.245, 0], ["Mg", "2b", 0, 0, 0.5], ["Mg", "4c", 0.2203, 0.6225, 0.9703], ["Mg", "4c", 0.25, 0.3725, 0], ["H", "4c", 0.0591, 0.1629, 0.3849], ["Si", "4c", 0.1331, 0.4923, 0.3831], ["Si", "4c", 0.1331, 0.7527, 0.3831], ["O", "4c", 0.0054, 0.3827, 0.2554], ["O", "4c", 0.0054, 0.8623, 0.2554], ["O", "4c", 0.0331, 0.1225, 0.7831], ["O", "4c", 0.0331, 0.6225, 0.2831], ["O", "4c", 0.2425, 0.4951, 0.2538], ["O", "4c", 0.2425, 0.4951, 0.7312], ["O", "4c", 0.2425, 0.7499, 0.2538], ["O", "4c", 0.2425, 0.7499, 0.7312]]}}, "notes_on_the_results": {"notes": ["Relaxed Mg₇Si₄O₁₄(OH)₂: space group C2, 29 atoms in the primitive cell, 9.22 Å³ per atom, 3.36 g/cm³", "Neighbours: Mg1 and Mg3 have 6 O at 2.01 to 2.12 Å [MgO₆ octahedron, angles 83 to 97°]. Mg2, Mg4 and Mg5 have 6 O at 1.99 to 2.26 Å [MgO₆ octahedron, uneven bonds, angles 79 to 108°]. H has 1 O at 0.98 Å, and faces 1 O at 1.97 Å (O–H···O 169°). Si1 and Si2 have 4 O at 1.60 to 1.70 Å [SiO₄ tetrahedron, angles 103 to 113°]. O1 and O7 have 1 Si at 1.60 to 1.62 Å and 2 Mg at 1.99 to 2.04 Å. O2, O5, O6 and O8 have 1 Si at 1.64 to 1.65 Å and 3 Mg at 2.01 to 2.26 Å. O3 has 1 H at 0.98 Å and 4 Mg at 2.06 to 2.16 Å. O4 has 2 Si at 1.69 and 1.70 Å (121° apart) and 1 Mg at 2.09 Å. The shortest Mg–Mg distance is 2.80 Å, Si–Si 2.96 Å and Mg–Si 3.13 Å.", "DFT ends in this structure both from the starting structure and from a learned potential's guess.", "Formation energy: −2.887 eV per atom, from hcp Mg (space group P6_3/mmc), H₂ molecules, Si (space group Fd-3m) and O₂ molecules.", "Magnetism: no moments survive from a start with parallel spins.", "Band gap (r²SCAN+D4): 5.42 eV, direct, at Γ."]}, "run_times": {"this_calculation": ["The learned potential PET-MAD, first guess at the structure, which DFT may not use (29 atoms): 25 s on 4 vCPUs (AMD EPYC).", "r²SCAN+D4 single point, 3 runs (29 atoms): from 8 s (36 k-points, spin-polarised) to 25 s (168 k-points) on 16 vCPUs (AMD EPYC), summing to 42 s.", "r²SCAN+D4 relaxation, 2 runs (29 atoms): 10 s (36 k-points, 5 steps) and 14 s (24 k-points, 6 steps) on 16 vCPUs.", "r²SCAN+D4 single point with band energies, 2 runs (29 atoms, 36 k-points): 14 s (bands at 23 k-points) and 21 s (bands at 65 k-points) on 16 vCPUs (AMD EPYC).", "Together these used 29 vCPU-minutes."]}}